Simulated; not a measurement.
{"formula": "NiO2", "space_group": "P6_3mc", "property": "effective masses", "method": {"name": "r²SCAN+U+rVV10 without spin–orbit coupling or phonons, as the bare bands' conductivity masses, averaged over each edge's carriers at 300 K", "program": "The DFT code and BoltzTraP2 26.3.1"}, "notes": ["A carrier's mass is the harmonic mean over directions.", "The distance to the next band is the least at one k-point, among the states within 0.1 eV of the edge.", "Coordinates of k are in the reciprocal axes of the conventional cell.", "The remaining notes are on the crystal's structure and ground state.", "In a compound of low-spin Fe, Co or Ni without moments, the gap in r²SCAN+U+rVV10 can be too wide as well as too narrow."], "caution": "Some of these results are doubtful; see the notes after them.", "values": {"electron_mass_mₑ": 0.89, "electron_masses_by_direction_mₑ": {"in the ab plane": 0.78, "along c": 1.2}, "electron_density_of_states_mass_mₑ": 2.9, "effective_density_of_conduction_states_at_300_K_per_cm3": 1.3e+20, "conduction_bottom_at": "near k = (0.28, 0, 0)", "distance_to_the_next_conduction_band_eV": 0.42, "hole_mass_mₑ": 3.8, "hole_masses_by_direction_mₑ": {"in the ab plane": 3.4, "along c": 5.0}, "hole_density_of_states_mass_mₑ": 13, "effective_density_of_valence_states_at_300_K_per_cm3": 1.2e+21, "valence_top_at": "near k = (0.11, 0.07, 0)", "distance_to_the_next_valence_band_eV": 0.0}, "structure": {"cell": {"a": 2.77, "c": 8.703}, "sites": [["Ni", "2b", "1/3", "2/3", 0], ["O", "2a", 0, 0, 0.1085], ["O", "2b", "1/3", "2/3", 0.3916]], "relaxed_in": "r²SCAN+U+rVV10 (U = 2.4 eV on Ni)", "starting_structure": "a calculated one from the Alexandria database"}, "ground_state": {"method": "r²SCAN+U+rVV10", "program": "dft", "energy_above_hull_meV_per_atom": 155, "magnetic_order": "none"}, "notes_on_the_results": {"on_the_method": {"known_error": "We have no test on bands as narrow as its holes', whose masses depend strongly on the functional and the U, and whose real carriers often hop as small polarons."}}, "run_times": {"this_property": ["r²SCAN+U+rVV10 single point with band energies, 6 runs (6 atoms, 845 k-points): from 9 s (bands at 1 k-point) to 20 s (bands at 320 k-points) on 4 vCPUs (AMD EPYC), summing to 87 s.", "BoltzTraP2, band interpolation and Boltzmann transport (6 atoms, 4 bands, 532 irreducible k-points): 11 s on 4 vCPUs (Intel Xeon).", "Together these used 6.5 vCPU-minutes."]}}